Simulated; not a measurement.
{"formula": "ScPd3Sn2", "space_group": "Cmmm", "property": "plasma frequency and Fermi velocity", "method": {"name": "r²SCAN", "program": "The DFT code and BoltzTraP2 26.3.1", "known_error": "In our tests on 28 metals, its plasma frequencies missed the measured ones by 13% in the median and were mostly too high, most of all in the magnets Fe and FeSn, at 1.7 and 2.6 times the measured."}, "notes": ["BoltzTraP2 interpolated the bands from 1111 irreducible k-points. The sums over the Fermi surface are at 300 K, without spin–orbit coupling. The plasma frequency is Drude's, unscreened. All electrons are taken to have one mean free path λ, which isn't calculated. Correlations that make electrons heavier are left out."], "values": {"plasma_frequency_eV": 4.24, "rms_fermi_velocity_1e5_m_per_s": 5.54, "resistivity_times_mean_free_path_1e-16_ohm_m2": 16.9, "lowest_plasma_frequency_eV": 3.31, "highest_plasma_frequency_eV": 4.77, "resistivity_times_mean_free_path_along_best_axis_1e-16_ohm_m2": 13.2, "resistivity_times_mean_free_path_along_worst_axis_1e-16_ohm_m2": 23.2}, "structure": {"cell": {"a": 4.748, "b": 14.157, "c": 6.456}, "sites": [["Sc", "4i", 0, 0.1625, 0], ["Pd", "4k", 0, 0, 0.2396], ["Pd", "8n", 0, 0.3273, 0.2322], ["Sn", "2b", 0.5, 0, 0], ["Sn", "2c", 0.5, 0, 0.5], ["Sn", "4j", 0, 0.1682, 0.5]], "relaxed_in": "r²SCAN", "starting_structure": "a calculated one from the Alexandria database"}, "ground_state": {"method": "r²SCAN", "program": "dft", "energy_above_hull_meV_per_atom": 124, "magnetic_order": "none"}, "notes_on_the_results": {"notes": ["The plasma frequency is 4.77 eV along a, 4.48 along b and 3.31 along c, with a root mean square of 4.24. On their own k-mesh, these sums have 0.41 states per eV and atom at the Fermi level.", "The resistivity times λ is 13.2 × 10⁻¹⁶ Ω m² along a, 16.9 along b and 23.2 along c, with a harmonic mean of 16.9."]}, "run_times": {"this_property": ["r²SCAN single point with band energies, 8 runs (12 atoms, 192 k-points): from 11 s (bands at 70 k-points) to 46 s (bands at 555 k-points) on 16 vCPUs, summing to 3.2 min.", "BoltzTraP2, band interpolation and Boltzmann transport, 4 runs (12 atoms, 6 bands): from 4 s (70 irreducible k-points) to 8 s (1,111 irreducible k-points) on 4 vCPUs (AMD EPYC), summing to 22 s.", "Together these used 53 vCPU-minutes."]}}